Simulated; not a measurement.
{"material": "amorphous Co₆₆B₂₂W₁₂", "nominal_atomic_percent": {"B": 22.0, "Co": 66.0, "W": 12.0}, "how_its_cells_were_made": "The learned potential PET-OMat-S 1.0 cooled 4 melts of about 100 atoms (starting temperature 3300 to 3900 K) at 92 to 110 K/ps, with its pressure corrected to DFT's, to 45% of their starting temperature, and then to 300 K in a few ps. VASP, in r²SCAN at one k-point, with collinear spin from a ferromagnetic start, then relaxed each glass's atoms and volume at 0 K. So fast a quench leaves more disorder than a real glass has, and the composition may really crystallise or unmix.", "cell": "Number 2 of 3. One cell's values scatter about the glass's.", "atoms_in_the_cell": {"B": 22, "Co": 66, "W": 12}, "structure": {"method": "A learned potential's quench, relaxed in r²SCAN by VASP.", "cubic_cell_side_angstrom": 10.069, "positions_angstrom": {"B": [[9.66, 0.69, 8.46], [1.79, 4.42, 2.51], [0.05, 9.37, 4.71], [0.7, 6.46, 6.06], [0.21, 0.95, 1.88], [4.51, 2.13, 2.98], [9.23, 3.94, 5.47], [5.05, 8.94, 3.72], [6.11, 4.83, 8.33], [0.94, 7.71, 2.27], [6.46, 3.32, 5.02], [5.56, 8.04, 2.11], [4.59, 6.21, 5.53], [10.03, 3.21, 4.07], [1.86, 3.05, 1.24], [7.63, 7.16, 4.52], [1.78, 0.63, 3.05], [7.01, 0.06, 5.64], [9.42, 9.16, 7.56], [8.45, 0.22, 4.45], [4.72, 0.73, 0.34], [9.0, 7.25, 2.34]], "Co": [[2.65, 7.65, 9.98], [2.79, 4.77, 6.45], [6.28, 2.86, 8.82], [8.25, 1.99, 5.64], [5.94, 8.76, 7.83], [8.03, 8.4, 8.84], [7.69, 0.52, 7.66], [7.58, 4.07, 6.69], [8.86, 5.94, 5.66], [1.03, 8.45, 6.24], [4.91, 8.72, 10.07], [3.8, 0.42, 3.73], [8.43, 2.17, 9.78], [3.7, 2.6, 9.81], [2.49, 6.46, 2.76], [3.56, 8.62, 2.04], [5.2, 4.38, 6.44], [5.04, 0.73, 8.43], [5.94, 8.01, 5.52], [2.01, 6.68, 7.75], [3.5, 4.74, 4.19], [1.0, 4.95, 4.44], [8.51, 6.18, 0.53], [9.85, 0.54, 6.33], [3.68, 8.5, 5.25], [4.14, 2.62, 4.98], [0.97, 1.7, 0.06], [1.77, 3.59, 8.47], [0.17, 4.82, 7.22], [0.08, 3.98, 10.06], [3.17, 1.32, 1.65], [1.52, 1.12, 7.89], [4.42, 6.82, 7.36], [9.32, 0.01, 0.24], [9.47, 2.63, 7.76], [5.63, 2.27, 1.3], [9.96, 2.99, 2.06], [6.77, 0.47, 9.95], [7.12, 8.97, 3.66], [0.94, 8.99, 8.78], [5.57, 0.02, 2.06], [1.48, 9.57, 1.3], [2.49, 6.7, 5.15], [8.05, 2.93, 3.63], [0.11, 7.26, 4.14], [4.73, 6.84, 3.64], [2.9, 0.22, 9.65], [9.53, 9.21, 2.71], [0.55, 6.09, 9.39], [4.0, 4.69, 8.46], [3.63, 3.74, 2.01], [6.5, 5.57, 4.87], [4.41, 6.38, 1.35], [6.88, 6.51, 2.51], [1.83, 8.79, 3.71], [4.93, 0.24, 5.97], [0.4, 5.75, 1.88], [8.4, 8.6, 5.87], [6.14, 2.06, 6.58], [10.07, 7.89, 0.55], [5.27, 4.44, 0.35], [9.55, 7.12, 7.66], [0.05, 1.25, 3.91], [2.05, 2.66, 3.54], [6.16, 1.42, 4.07], [8.28, 4.77, 8.78]], "W": [[8.65, 5.18, 3.36], [3.61, 2.3, 7.32], [7.53, 8.56, 1.15], [7.07, 6.54, 7.17], [6.24, 6.6, 9.73], [2.52, 5.09, 0.32], [7.94, 1.12, 2.09], [3.24, 9.05, 7.65], [5.77, 4.14, 3.04], [2.24, 0.55, 5.5], [7.61, 3.99, 1.15], [1.2, 2.86, 5.96]]}}, "density": {"method": "The volume that VASP's r²SCAN gave after the learned potential's quench.", "known_error": "Against 31 measured amorphous metals it was 3% high on average, and its root-mean-square error in a change was 9%.", "g_per_cm3": 10.3}}